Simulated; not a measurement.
{"formula": "MgPd5Al6", "space_group": "Cmmm", "property": "relaxed structure and formation energy", "method": {"name": "r²SCAN", "program": "dft", "known_error": "On alloys and other crystals with few anions or none in our tests, it missed measured formation enthalpies by 0.05 eV per atom and volumes by 1.5% on average. Its competing phases and elements may have used any of our builds. Put on one zero, their energies agreed within 0.13 meV per atom in nine of ten, but about one magnetic run in fifty ended in another state."}, "notes": ["The hull is built from a list of measured and predicted phases of these elements, in the same method. Most of those were relaxed by a learned potential and then loosely by DFT, which in a few left the potential's cell as it was.", "In our tests the cohesive energies of 22 transition metals missed by 0.4 eV per atom on average, and a compound carries its elements' errors in proportion.", "The states at the Fermi level are averaged over about 0.1 eV.", "A label such as Pd1 counts that element's sites, in the structure's order.", "The formation energy is relative to hcp Mg, fcc Pd (ferromagnetic in r²SCAN, unlike the real metal; the moments lower that metal by about 10 meV per Pd atom) and fcc Al.", "Our list of phases has no other structure of this formula, so none was compared."], "values": {"formation_energy_eV_per_atom": -0.734, "energy_above_hull_meV_per_atom": 78, "cohesive_energy_eV_per_atom": 4.38, "band_gap_eV": 0.0, "states_at_fermi_level_per_eV_per_atom": 0.26, "unenhanced_sommerfeld_coefficient_mJ_per_K2_per_mol_of_atoms": 0.6, "density_g_per_cm3": 6.78, "volume_Å3_per_atom": 14.66, "magnetic_order": "none", "dimensions_of_bonding": 3, "is_polar": false, "nearest_neighbours_Å": {"Pd–Al": 2.58, "Mg–Al": 2.74}, "neighbours": {"Mg": "8 Al (4 at 2.74 and 4 at 2.76 Å) and 6 Pd (4 at 2.98 and 2 at 3.11 Å)", "Pd1": "8 Al (4 at 2.59 and 4 at 2.73 Å), 4 Pd at 3.07 Å and 2 Mg at 3.11 Å", "Pd2": "8 Al (2 at 2.65, 4 at 2.69 and 2 at 2.73 Å) and 2 Mg at 2.98 Å", "Pd3": "8 Al (2 at 2.58, 2 at 2.61 and 4 at 2.65 Å) and 6 Pd (2 at 3.06, 2 at 3.07 and 2 at 3.12 Å)", "Al1": "6 Pd (2 at 2.59, 2 at 2.61 and 2 at 2.65 Å), 2 Mg at 2.74 Å and 5 Al (1 at 2.86 and 4 at 3.13 Å)", "Al2": "7 Pd at 2.58 to 2.73 Å, 1 Mg at 2.76 Å and 6 Al at 2.95 to 3.17 Å"}, "lowest_mixture_of_other_formulas": [{"formula": "Pd2Al3", "space_group": "P-3m1", "share_of_atoms": 0.556, "formation_energy_eV_per_atom": -0.804, "structure_is_from": "the Materials Project"}, {"formula": "PdAl", "space_group": "P2_13", "share_of_atoms": 0.278, "formation_energy_eV_per_atom": -0.926, "structure_is_from": "the Materials Project"}, {"formula": "Mg3Pd2Al", "space_group": "Fd-3m", "share_of_atoms": 0.167, "formation_energy_eV_per_atom": -0.647, "structure_is_by_analogy": true}], "energy_above_that_mixture_meV_per_atom": 78}, "structure": {"cell": {"a": 4.328, "b": 13.048, "c": 6.23}, "sites": [["Mg", "2a", 0, 0, 0], ["Pd", "2d", 0, 0, 0.5], ["Pd", "4i", 0, 0.3434, 0], ["Pd", "4j", 0, 0.3327, 0.5], ["Al", "4l", 0, 0.5, 0.2701], ["Al", "8n", 0, 0.1732, 0.2541]], "relaxed_in": "r²SCAN", "before_relaxation": {"source": "a calculated one from the Alexandria database", "space_group": "P2/m", "cell": {"a": 4.406, "b": 6.155, "c": 6.955, "beta": 107.2}, "sites": [["Mg", "1a", 0, 0, 0], ["Pd", "1b", 0, 0.5, 0], ["Pd", "2m", 0.3472, 0, 0.693], ["Pd", "2n", 0.3289, 0.5, 0.6636], ["Al", "2j", 0.5, 0.2717, 0], ["Al", "4o", 0.1756, 0.2515, 0.3482]]}}, "notes_on_the_results": {"notes": ["DFT reaches this structure both by itself and after a learned potential has taken the relaxation's first steps. No distortion of lower symmetry was looked for, except any that an order of spins or orbitals brings, so the crystal may be unstable against one.", "The crystal's relaxation began in space group P2/m with 12 atoms in the primitive cell, and ended within 0.03 Å of the higher symmetry of space group Cmmm.", "No lower state came from starting with parallel spins."]}, "run_times": {"relaxation_and_ground_state": ["The learned potential PET-MAD, first guess at the structure, which DFT may not use (12 atoms): 15 s on 4 vCPUs (AMD EPYC).", "r²SCAN single point, 6 runs (12 atoms): from 7 s (192 k-points, light settings) to 18 s (480 k-points) on 4 vCPUs (AMD EPYC), summing to 75 s.", "r²SCAN relaxation, 3 runs (12 atoms): from 5 s (72 k-points, 4 steps) to 13 s (192 k-points, 6 steps) on 16 vCPUs (AMD EPYC), summing to 30 s.", "r²SCAN single point with band energies (12 atoms, 270 k-points, bands at 238 k-points): 9 s on 16 vCPUs (AMD EPYC).", "Together these used 16 vCPU-minutes."]}}